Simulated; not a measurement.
{"property": "energy of a planar fault", "host": "TiSi2", "host_structure": "C40", "fault": "stacking fault on (0 0 0 1), with a shift of 1/6[2 -1 -1 0]", "series": ["The stacking fault on (0 0 0 1), with a shift of 1/6[2 -1 -1 0] in C40 crystals", "Planar faults in C40 TiSi2"], "definition": "The energy is the excess over the perfect crystal, for each unit of the fault's area.", "method": "r²SCAN, with plane waves and PAW, in a periodic cell of 36 atoms with no vacuum, and one fault in its 26 Å. The learned potential PET-MAD relaxed 4 shaken starts, and 4 in cells doubled in the plane. r²SCAN relaxed the ideal structure, the potential's lowest and a shake of the best, with the atoms and the cell's third vector free. No atom was added or removed. The plane waves faded out smoothly about a cutoff of 360 eV, with Gaussian smearing of 0.2 eV, and energies are taken to zero width. It was relaxed on 9×9×2 (generalised) k-points, and its energy is on 17×17×3 (generalised). The DFT code's search for lower electronic states ran on each final structure, on the coarser mesh, and included magnetic ones. PBEsol, RPBE and LDA repeated it as single points on r²SCAN's structures, at 330, 330 and 330 eV. The structures were scaled by 0.996 for PBEsol, 1.011 for RPBE and 0.989 for LDA, which brings the pure host to that functional's own volume. There is no spin–orbit coupling, and no vibration or temperature. Neighbours are listed out to 3.11 Å, or to 1.22 times the nearest one's distance if that is more.", "known_errors": "This method missed its check against measurements. On 15 faults in eight ordered metals the median error was 41% (57 mJ/m²), 13 were too high, seven of them twofold or more, and only 52 of 75 pairs were in the right order. Cells half as long again moved 14 faults' energies by 1.2 mJ/m² (0.5%) on average, and at most by 9 (2.5%). A search with about three times the starts changed none of 19 boundaries drawn at random. A metal's expansion is an estimate, corrected by the finer mesh's stress and a guessed stiffness, and can differ by 0.05 Å from its relaxed structure's.", "fault_energy_mJ_per_m2": {"r2SCAN": 565, "PBEsol": 535, "RPBE": 508, "LDA": 545}, "agreement": "The methods agree on the sign. They span 57, or 11% of their mean size.", "at_the_fault_r2SCAN": {"energy_for_each_cell_of_the_plane_meV": 676.7, "area_of_that_cell_ang2": 19.18, "on_the_coarser_mesh_mJ_per_m2": 572, "expansion_along_the_normal_ang": -0.04, "nearest_inequivalent_atoms": [{"element": "Si", "height_ang": -5.43, "neighbours_ang": "1 Si at 2.531, 1 Si at 2.553, 2 Ti at 2.581, 1 Si at 2.629, 2 Ti at 2.696, 1 Si at 2.759, 1 Ti at 2.761, 1 Si at 2.766", "bader_charge_e": -0.63}, {"element": "Ti", "height_ang": -5.42, "neighbours_ang": "2 Si at 2.573, 2 Si at 2.593, 4 Si at 2.696, 2 Si at 2.761", "bader_charge_e": 1.26}, {"element": "Si", "height_ang": -3.26, "neighbours_ang": "1 Si at 2.531, 1 Ti at 2.548, 1 Si at 2.550, 1 Ti at 2.573, 1 Si at 2.648, 1 Ti at 2.682, 1 Si at 2.717, 1 Ti at 2.718, 1 Ti at 2.752, 1 Si at 2.789", "bader_charge_e": -0.64}, {"element": "Ti", "height_ang": -3.25, "neighbours_ang": "2 Si at 2.570, 2 Si at 2.579, 2 Si at 2.682, 2 Si at 2.718, 2 Si at 2.752", "bader_charge_e": 1.25}, {"element": "Si", "height_ang": -1.08, "neighbours_ang": "1 Si at 2.525, 1 Si at 2.550, 2 Ti at 2.571, 1 Si at 2.607, 2 Ti at 2.690, 1 Ti at 2.773, 2 Si at 2.774", "bader_charge_e": -0.59}, {"element": "Ti", "height_ang": 1.08, "neighbours_ang": "2 Si at 2.571, 2 Si at 2.589, 2 Si at 2.665, 2 Si at 2.723, 2 Si at 2.764", "bader_charge_e": 1.23}, {"element": "Si", "height_ang": 1.09, "neighbours_ang": "1 Si at 2.525, 1 Si at 2.546, 1 Ti at 2.608, 1 Ti at 2.622, 1 Si at 2.624, 1 Ti at 2.665, 1 Si at 2.710, 1 Ti at 2.723, 1 Ti at 2.764, 1 Si at 2.822", "bader_charge_e": -0.67}, {"element": "Si", "height_ang": 3.28, "neighbours_ang": "2 Si at 2.544, 2 Ti at 2.588, 1 Si at 2.612, 1 Ti at 2.670, 1 Ti at 2.713, 1 Si at 2.730, 1 Ti at 2.771, 1 Si at 2.814", "bader_charge_e": -0.59}, {"element": "Ti", "height_ang": 3.3, "neighbours_ang": "2 Si at 2.567, 2 Si at 2.622, 2 Si at 2.670, 2 Si at 2.713, 2 Si at 2.771", "bader_charge_e": 1.26}, {"element": "Ti", "height_ang": 5.45, "neighbours_ang": "4 Si at 2.589, 4 Si at 2.702, 2 Si at 2.749", "bader_charge_e": 1.26}]}, "starts_on_the_coarser_mesh_r2SCAN": [{"start": "the ideal structure", "atoms": 36, "energy_mJ_per_m2": 572, "sideways_move_from_the_ideal_ang": 0.0, "ended": "as the one given"}, {"start": "the potential's lowest", "atoms": 36, "energy_mJ_per_m2": 572, "sideways_move_from_the_ideal_ang": 0.0}, {"start": "a shake of the best", "atoms": 36, "energy_mJ_per_m2": 572, "sideways_move_from_the_ideal_ang": 0.0}], "perfect_crystal_r2SCAN": {"space_group": "P6_222 (180)", "unstrained_cell_to_which_the_indices_refer": {"a_ang": 4.706, "b_ang": 4.706, "c_ang": 6.559, "alpha": 90.0, "beta": 90.0, "gamma": 120.0}, "bulk_modulus_at_fixed_shape_and_sites_GPa": 152, "atoms": [{"element": "Ti", "neighbours_ang": "4 Si at 2.585, 4 Si at 2.697, 2 Si at 2.759", "bader_charge_e": 1.26}, {"element": "Si", "neighbours_ang": "2 Si at 2.552, 2 Ti at 2.585, 1 Si at 2.634, 2 Ti at 2.697, 1 Ti at 2.759, 2 Si at 2.760", "bader_charge_e": -0.63}]}, "structure_r2SCAN": {"space_group": "C2 (5)", "cell_ang": [[4.706, 0.0, 0.0], [2.353, 4.076, 0.0], [-1.177, 2.038, 26.191]], "atoms_ang": ["Ti 3.530 2.038 1.119", "Si 5.919 3.418 1.118", "Si 1.140 0.658 1.118", "Ti 4.706 4.076 3.303", "Si 4.708 1.319 3.304", "Si 2.352 2.757 3.304", "Ti 1.177 2.038 5.494", "Si 3.492 3.417 5.488", "Si 3.567 0.659 5.488", "Ti 3.530 2.038 7.684", "Si 5.920 3.420 7.676", "Si 1.140 0.656 7.676", "Ti 4.706 4.076 9.856", "Si 0.021 1.324 9.846", "Si 2.332 2.752 9.846", "Ti 1.177 2.038 12.002", "Si 3.530 3.341 12.019", "Si 5.883 4.810 12.019", "Ti 2.353 4.076 14.184", "Si 2.410 1.354 14.196", "Si 4.649 2.722 14.196", "Ti 1.177 2.038 16.405", "Si 3.505 3.344 16.384", "Si 5.908 4.808 16.384", "Ti 4.706 4.076 18.555", "Si 2.325 5.448 18.573", "Si 2.381 2.704 18.573", "Ti 2.353 4.076 20.754", "Si 4.745 5.452 20.750", "Si -0.038 2.699 20.750", "Ti 1.177 2.038 22.935", "Si 3.529 3.354 22.939", "Si 1.177 4.798 22.939", "Ti 4.706 4.076 25.124", "Si 2.318 5.455 25.124", "Si 2.389 2.697 25.124"]}, "run_times": ["r²SCAN relaxation of the perfect crystal, in the DFT code (9 atoms): 48 s on 8 vCPUs (AMD EPYC).", "a search of a boundary's structures on the learned potential PET-MAD (36 atoms): 61 s on 16 vCPUs (AMD EPYC).", "r²SCAN relaxation of a fault, with single points of it and of the perfect crystal, in the DFT code (36 atoms): 493 s on 16 vCPUs (AMD EPYC).", "PBEsol search for the perfect crystal's volume, in the DFT code (9 atoms): 11 s on 8 vCPUs (AMD EPYC).", "PBEsol single points on r²SCAN's structures, in the DFT code (36 atoms): 128 s on 16 vCPUs (AMD EPYC).", "RPBE search for the perfect crystal's volume, in the DFT code (9 atoms): 18 s on 8 vCPUs (AMD EPYC).", "RPBE single points on r²SCAN's structures, in the DFT code (36 atoms): 122 s on 16 vCPUs (AMD EPYC).", "LDA search for the perfect crystal's volume, in the DFT code (9 atoms): 11 s on 8 vCPUs (AMD EPYC).", "LDA single points on r²SCAN's structures, in the DFT code (36 atoms): 111 s on 16 vCPUs (AMD EPYC)."]}